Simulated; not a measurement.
{"formula": "K2MnSe2", "space_group": "Ibam", "property": "phonon spectrum", "method": {"name": "harmonic phonons by finite displacements in r²SCAN+rVV10", "program": "The DFT code for the forces and phonopy 4.13 for the interpolation, with our own scripts for the force constants and sums", "known_error": "In our tests of r²SCAN on magnetic insulators, mostly with a U, the highest optical frequency at Γ, without any longitudinal shift, was typically 1% from the measured one and at worst 35% (17 crystals), and the entropy, which lacks the spins' part, up to 22% too low (4)."}, "notes": ["The force constants are from frozen waves at 5 distinct wavevectors, on a superlattice that is at least 12 Å across.", "The LO–TO splitting is from Born charges and ε∞ found by perturbation theory with PBEsol+U, on the crystal as relaxed in PBEsol+U, with a U of 3.9 eV on Mn, so the longitudinal modes and the highest frequency are less sure than the rest.", "The optical frequencies at Γ are without the shift of the longitudinal modes.", "The sums over the modes are given whether or not the crystal survives to each temperature, and leave out anharmonicity, thermal expansion and the spins' part.", "An instability between the calculated wavevectors could be missed, as could a weak one to a uniform strain.", "The Debye temperature is that of a Debye spectrum with the same mean frequency, and can lie far from the usual one, which rests on the sound waves.", "The dispersion's lines are in the reciprocal axes of the conventional cell, and run from Γ up to the wave that doubles the primitive cell. A point with * is interpolated, which is least sure for the lowest branches, and can make a real mode imaginary. At ζ = 0 the longitudinal modes have their shift for that direction.", "Wavevectors q are in the reciprocal axes of the conventional cell. After ≡ comes the shortest equivalent one.", "The remaining notes are on the crystal's structure and ground state.", "Without a U, the gap in r²SCAN+rVV10 of a compound with moments on an open d shell can be several times too narrow.", "r²SCAN+rVV10 can choose the wrong magnetic order, or give one to a crystal that really has none."], "structure": {"cell": {"a": 7.065, "b": 13.13, "c": 6.327}, "sites": [["K", "8j", 0.1634, 0.3543, 0], ["Mn", "4a", 0, 0, 0.25], ["Se", "8j", 0.1981, 0.1061, 0]], "relaxed_in": "r²SCAN+rVV10", "starting_structure": "a measured one from the Crystallography Open Database"}, "values": {"has_imaginary_modes": false, "highest_frequency_cm-1": 244, "optical_frequencies_at_gamma_cm-1": [61, 80, 82, 88, 91, 93, 97, 102, 103, 106, 110, 111, 112, 113, 122, 137, 137, 137, 141, 158, 181, 189, 194, 203, 227, 228, 237], "highest_longitudinal_frequency_at_gamma_cm-1": 243, "frequencies_at_zone_boundary_cm-1": {"q = (0, 0, 1) ≡ (0, 1, 0)": [23, 24, 31, 64, 74, 83, 84, 87, 88, 98, 102, 108, 113, 115, 116, 117, 120, 124, 129, 130, 135, 141, 158, 188, 189, 193, 203, 233, 238, 241], "q = (1/2, 1/2, 0)": [38, 38, 39, 58, 62, 67, 82, 90, 93, 96, 98, 101, 106, 118, 120, 120, 122, 130, 132, 134, 141, 143, 157, 188, 190, 194, 203, 226, 240, 242], "q = (0, 1/2, 1/2)": [48, 48, 63, 63, 73, 73, 86, 86, 92, 92, 102, 102, 106, 106, 118, 118, 124, 124, 129, 129, 136, 136, 174, 174, 196, 196, 224, 224, 233, 233], "q = (1/2, 0, 1/2)": [49, 49, 56, 56, 67, 67, 83, 83, 91, 91, 99, 99, 107, 107, 123, 123, 125, 125, 131, 131, 142, 142, 176, 176, 196, 196, 226, 226, 230, 230]}, "dispersion_cm-1": {"(ζ, 0, 0)": {"ζ = 0": [0, 0, 0, 61, 80, 82, 88, 91, 93, 97, 103, 106, 110, 111, 112, 113, 116, 122, 137, 137, 141, 157, 158, 181, 189, 194, 203, 227, 237, 243], "ζ = 1/2*": [33, 38, 44, 58, 62, 68, 82, 83, 93, 98, 101, 101, 114, 116, 118, 119, 120, 130, 132, 138, 139, 143, 157, 189, 190, 194, 203, 227, 239, 242], "ζ = 1": [23, 24, 31, 64, 74, 83, 84, 87, 88, 98, 102, 108, 113, 115, 116, 117, 120, 124, 129, 130, 135, 141, 158, 188, 189, 193, 203, 233, 238, 241]}, "(0, ζ, 0)": {"ζ = 0": [0, 0, 0, 61, 80, 82, 88, 91, 93, 97, 102, 106, 107, 110, 111, 112, 113, 122, 137, 137, 137, 158, 161, 181, 189, 194, 203, 228, 237, 243], "ζ = 1/2*": [16, 18, 44, 46, 79, 80, 86, 90, 90, 99, 103, 103, 108, 113, 114, 115, 120, 123, 132, 135, 135, 152, 158, 186, 189, 193, 203, 231, 237, 242], "ζ = 1": [23, 24, 31, 64, 74, 83, 84, 87, 88, 98, 102, 108, 113, 115, 116, 117, 120, 124, 129, 130, 135, 141, 158, 188, 189, 193, 203, 233, 238, 241]}, "(0, 0, ζ)": {"ζ = 0": [0, 0, 0, 61, 80, 82, 88, 91, 93, 97, 102, 103, 106, 111, 112, 113, 122, 125, 137, 137, 137, 141, 158, 181, 189, 194, 227, 228, 237, 240], "ζ = 1/2*": [40, 47, 65, 67, 73, 77, 87, 87, 89, 94, 98, 102, 103, 108, 117, 123, 123, 129, 129, 131, 131, 134, 174, 175, 196, 196, 225, 226, 230, 234], "ζ = 1": [23, 24, 31, 64, 74, 83, 84, 87, 88, 98, 102, 108, 113, 115, 116, 117, 120, 124, 129, 130, 135, 141, 158, 188, 189, 193, 203, 233, 238, 241]}}, "density_of_states": {"bin_width_cm-1": 20, "percent_of_modes": [0, 4, 8, 9, 14, 17, 18, 5, 3, 9, 2, 10, 1]}, "mean_frequency_cm-1": 126, "mean_frequency_by_element_cm-1": {"K": 112, "Mn": 170, "Se": 118}, "debye_temperature_of_the_mean_frequency_K": 242, "widest_gap_cm-1": 0, "zero_point_energy_meV_per_atom": 23.4, "vibrational_free_energy_meV_per_atom": {"50 K": 22, "100 K": 16, "200 K": -9, "298 K": -46, "600 K": -203, "1000 K": -471}, "vibrational_entropy_J_per_K_mol_atoms": {"50 K": 6.2, "100 K": 16.5, "200 K": 31.3, "298 K": 40.7, "600 K": 57.8, "1000 K": 70.5}, "isochoric_heat_capacity_J_per_K_mol_atoms": {"50 K": 10.7, "100 K": 18.8, "200 K": 23.0, "298 K": 24.1, "600 K": 24.7, "1000 K": 24.9}, "isochoric_specific_heat_at_298_K_J_per_g_K": 0.413, "mean_on_site_force_constant_N_per_m": {"K": 31, "Mn": 109, "Se": 82}, "rms_displacement_along_one_axis_at_298_K_Å": {"K": 0.156, "Mn": 0.125, "Se": 0.139}, "rms_displacement_along_one_axis_at_0_K_Å": {"K": 0.066, "Mn": 0.05, "Se": 0.05}, "rms_displacement_by_axis_at_298_K_Å": {"K": {"a": 0.163, "b": 0.156, "c": 0.147}, "Mn": {"a": 0.127, "b": 0.132, "c": 0.116}, "Se": {"a": 0.152, "b": 0.14, "c": 0.122}}}, "ground_state": {"method": "r²SCAN+rVV10", "program": "dft", "energy_above_hull_meV_per_atom": 0, "magnetic_order": "antiferromagnetic"}, "notes_on_the_results": {"notes": ["The zone's boundary is listed only where a wave doubles the cell. The softest mode there has 57% of its kinetic energy on Se, 23% on K and 20% on Mn, and moves the atoms mostly along c.", "The spectrum has no gap wider than 6 cm⁻¹.", "The forces are those of its calculated antiferromagnetic order at 0 K."]}, "run_times": {"this_property": ["r²SCAN+rVV10 single point, 42 runs (spin-polarised): from 15 s (10 atoms, 64 k-points) to 45 s (20 atoms, 32 k-points) on 16 vCPUs (AMD EPYC), summing to 19 min.", "PBEsol+U single point, 2 runs (10 atoms, spin-polarised): 16 s (32 k-points) and 28 s (128 k-points) on 4 vCPUs (AMD EPYC).", "PBEsol+U relaxation (10 atoms, 32 k-points, spin-polarised, 5 steps): 21 s on 4 vCPUs (AMD EPYC).", "PBEsol+U single point with band energies (10 atoms, 128 k-points, bands at 60 k-points, spin-polarised): 16 s on 16 vCPUs (AMD EPYC).", "PBEsol+U single point with band energies (10 atoms, 128 k-points, bands at 11 k-points, spin-polarised): 25 s on 4 vCPUs (AMD EPYC).", "PBEsol+U DFPT permittivity and Born charges with their ground state (10 atoms, 48 k-points, further k-points of its own for the field's response, spin-polarised): 34 s on 16 vCPUs (AMD EPYC).", "phonopy, phonon spectrum and thermal properties from given force constants (10 atoms): 4 s on 4 vCPUs (AMD EPYC).", "phonopy, phonon density of states from given force constants (10 atoms): 2 s on 4 vCPUs (AMD EPYC).", "phonopy, phonon dispersion from given force constants (10 atoms): 2 s on 4 vCPUs (AMD EPYC).", "Together these used 5.4 vCPU-hours."]}}